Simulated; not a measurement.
{"material": "amorphous SiO₂/largely crystalline HfO₂ with an oxide layer of 75% Ta and 25% Ga", "family": "dipole layers between amorphous silica and largely crystalline hafnia", "design": {"dopant": "Ga", "codopant": "Ta", "share": 75}, "added_cations_1e14_per_cm2": {"Ga": 1.81, "Ta": 5.44}, "method": "Learned potentials made this structure. NEP89 quenched the two films, and PET-MAD relaxed them, and then, with every mass set to 25 u, melted the middle of the stack at 5000 K, held it at 3200 K for 4.5 ps, cooled it to 1400 K in 9 ps and then to 100 K, and relaxed it. r²SCAN at 500 eV (PAW, Γ point, dipole correction) then relaxed it for up to 12 steps, towards 0.12 eV/Å. Atoms tagged 0 stayed where the potentials put them, and those tagged 2 moved as one body. The undoped stacks' and crystalline oxides' values were calculated beforehand in the DFT code, with the same PAW files. A threshold shift is the vacuum step of a blank, which is the same stack with a layer of HfO₂, less this stack's.", "check_against_measurements": "This method missed its check: for six elements, differences between mean shifts were 0.32 V off, where 0.25 was allowed and predicting no change gives 0.44. That supports a large change's direction, and not its size. The other quantities are unchecked. No measured shift was compared for Ga.", "limits": "There is no silicon channel, gate metal or fixed charge, and the layer was put at the interface by hand. The potentials have no explicit long-range electrostatics. PET-MAD's energies favour large dipoles more than r²SCAN's do, so it probably exaggerates differences between layers. The slab's free faces can set its gap. The melt's height is fixed by an assumed volume for each oxide, which the added thickness mostly repeats.", "note": "This is one small glass. Its step scatters from glass to glass by 0.6 to 1.2 V, depending on the layer, so only the mean of many is a prediction. A state's shares are as the DFT code divides it among the atoms, and another division would give other shares.", "zero_of_the_shifts": "The blank only adds HfO₂ to HfO₂, which should shift nothing, yet its vacuum step lies 0.26 ± 0.05 V from that of the stack with no layer, for an unknown cause. So the zero of these shifts is unsure by about that much, and those from the blank were mostly more negative than the measured ones. This layer's mean shift is negative from the blank and positive from the stack with no layer, so the calculation doesn't show which way it moves a threshold.", "threshold_shift_of_all_cells_V": {"mean": -0.124, "standard_error": 0.075, "cells": 127, "mean_from_the_stack_with_no_layer": 0.145}, "r2SCAN": {"vacuum_step_hafnia_less_silica_eV": -1.831, "slab_gap_eV": 3.496, "highest_filled_state_shares": {"Si": 0.03, "O": 0.96, "Hf": 0.0, "Ta": 0.0, "Ga": 0.01}, "lowest_empty_state_shares": {"Si": 0.0, "O": 0.46, "Hf": 0.53, "Ta": 0.01, "Ga": 0.0}, "threshold_shift_V": 0.671, "largest_force_left_eV_per_angstrom": 2.533, "dopants": {"Ga": {"effective_coordination_number": 3.46, "oxygen_bond_angstrom": 1.803, "share_of_its_oxygens_on_Si": 0.57, "share_of_its_oxygens_on_Hf": 0.14}, "Ta": {"effective_coordination_number": 4.85, "oxygen_bond_angstrom": 1.92, "share_of_its_oxygens_on_Si": 0.2, "share_of_its_oxygens_on_Hf": 0.64}}, "Si_O_Si_bridges": 42, "oxygens_on_one_Si": 12, "O_O_bonds": 0}, "structure_from_the_learned_potentials": {"cell_angstrom": [10.5, 10.5, 30.0], "elements": "Si Si O O Si O Si O Si Si O O O O O O Si O O Si O O Si O O O O O Si O O O O Si O O Si Si O O Si O Si Si O O Si Si O O O O O O Si O O O O O O O Si O O Si O Si Si O O Si O O O O O O Hf O Hf O O O Hf O O O O O O O Hf O O Hf O O O Hf O Hf Hf Hf Hf O Hf O Hf Hf O Hf O O O O O Hf O O Hf Hf O O Hf Hf O O O O O O O O O Hf Hf O O O Hf O Hf Hf Ta O O Ta Ta Ta Ga O O O O O O O Ta O O O O O Ta O Ga O O O", "tags": "01010000111000011101111001001111111001100001110001010110001110011110111022211112211121111122122211112122122121122121211221212111121112221121111211111111111111111111111111", "positions_angstrom": [[4.026, 0.804, 6.235], [9.025, 3.91, 10.684], [7.85, 9.579, 5.389], [6.758, 7.428, 9.926], [6.425, 9.243, 6.147], [7.815, 1.216, 8.603], [9.622, 6.257, 6.064], [5.628, 2.714, 8.882], [5.964, 8.294, 13.2], [2.636, 2.5, 10.914], [1.49, 9.398, 13.217], [0.784, 2.546, 5.544], [5.471, 4.987, 5.596], [0.204, 5.222, 5.364], [9.85, 6.064, 7.683], [4.251, 7.381, 8.774], [6.971, 2.156, 9.584], [2.175, 9.339, 9.058], [6.724, 6.075, 7.656], [5.733, 6.616, 8.962], [10.302, 4.408, 9.778], [3.433, 3.633, 10.095], [1.522, 4.807, 12.472], [9.876, 7.841, 5.717], [8.093, 5.905, 5.555], [4.519, 9.079, 13.535], [2.8, 4.302, 5.484], [1.184, 4.244, 7.557], [10.081, 4.869, 14.627], [6.618, 1.319, 10.893], [1.597, 6.51, 9.044], [1.91, 1.564, 9.782], [9.278, 3.539, 14.193], [4.675, 3.981, 9.157], [5.408, 5.261, 9.822], [3.598, 0.368, 7.769], [8.024, 10.09, 8.513], [9.447, 6.292, 12.263], [5.716, 6.783, 12.811], [4.524, 2.376, 6.079], [1.084, 0.961, 5.848], [5.212, 10.276, 5.763], [9.383, 9.387, 5.959], [7.656, 8.365, 10.876], [10.032, 5.018, 16.208], [3.644, 1.612, 11.768], [1.238, 4.073, 5.945], [2.177, 0.593, 8.557], [4.113, 4.438, 7.736], [8.252, 1.276, 14.104], [6.049, 7.687, 5.748], [0.505, 5.961, 11.889], [2.629, 0.649, 5.367], [8.533, 5.153, 11.585], [9.318, 2.217, 13.275], [6.734, 9.429, 7.749], [9.28, 9.691, 7.564], [1.032, 0.646, 7.435], [7.867, 3.498, 9.686], [1.51, 3.326, 11.776], [2.991, 7.804, 11.043], [10.432, 10.447, 5.266], [4.257, 4.004, 6.179], [8.301, 9.516, 9.975], [9.208, 2.654, 11.719], [2.695, 7.795, 9.432], [8.895, 7.68, 11.684], [0.467, 5.274, 8.577], [4.562, 0.028, 14.4], [0.164, 1.307, 13.278], [5.373, 0.006, 15.872], [6.55, 6.152, 6.062], [5.444, 9.801, 23.922], [7.909, 8.382, 22.58], [2.894, 9.924, 24.035], [2.713, 7.2, 14.345], [0.299, 5.02, 18.854], [0.181, 1.145, 21.981], [4.316, 10.137, 17.757], [10.417, 9.952, 24.078], [9.745, 1.378, 23.725], [6.778, 8.348, 14.601], [0.072, 4.855, 21.89], [3.947, 3.34, 20.131], [9.512, 4.715, 23.592], [1.739, 6.568, 20.261], [5.773, 3.583, 12.403], [6.623, 6.607, 20.429], [6.047, 8.62, 18.092], [8.231, 4.913, 19.15], [3.005, 6.582, 23.963], [7.933, 4.53, 22.408], [5.885, 4.692, 19.888], [0.509, 3.041, 23.872], [8.378, 6.407, 24.053], [6.665, 9.986, 22.352], [3.148, 9.338, 16.115], [6.367, 2.954, 15.547], [5.417, 4.884, 21.969], [2.528, 4.764, 19.535], [5.473, 1.326, 22.116], [5.072, 7.903, 19.808], [4.148, 8.264, 23.474], [1.838, 3.037, 22.346], [7.595, 1.301, 19.039], [2.661, 8.291, 22.059], [1.55, 9.988, 22.429], [7.814, 9.865, 16.559], [4.2, 1.078, 23.726], [0.266, 0.895, 19.659], [1.282, 3.101, 20.356], [9.57, 8.057, 23.63], [0.318, 6.467, 23.934], [5.31, 8.379, 21.776], [2.739, 4.829, 22.119], [0.888, 9.927, 18.0], [5.726, 1.768, 24.734], [5.812, 4.763, 16.253], [1.413, 9.882, 20.382], [8.596, 2.987, 24.434], [6.874, 6.356, 22.536], [9.738, 4.071, 20.183], [7.984, 0.897, 23.004], [6.554, 2.753, 20.135], [4.268, 4.965, 23.628], [4.77, 5.082, 12.972], [8.076, 1.802, 17.094], [5.676, 1.127, 18.283], [1.662, 7.064, 17.194], [3.425, 3.042, 23.797], [8.893, 7.734, 16.526], [3.488, 8.278, 18.418], [4.303, 10.078, 19.831], [5.497, 6.794, 23.91], [2.678, 1.173, 22.205], [1.632, 6.492, 22.365], [4.852, 1.528, 20.157], [0.357, 2.152, 18.093], [5.957, 4.32, 24.414], [4.229, 6.028, 19.657], [1.513, 8.197, 19.059], [2.558, 4.18, 17.621], [9.34, 6.0, 17.748], [6.786, 2.835, 23.494], [3.128, 7.498, 16.124], [5.022, 7.014, 16.277], [2.99, 5.365, 12.279], [1.905, 2.479, 17.188], [1.229, 0.297, 14.402], [6.899, 7.991, 16.444], [2.679, 8.134, 12.745], [1.415, 2.022, 15.504], [9.367, 6.154, 13.887], [5.719, 0.911, 13.707], [4.438, 4.82, 14.863], [6.854, 0.013, 20.419], [3.072, 1.24, 17.939], [7.31, 6.073, 16.771], [9.673, 9.388, 17.252], [3.135, 0.698, 14.344], [5.383, 4.288, 18.018], [9.158, 2.171, 20.112], [1.085, 4.668, 14.037], [10.035, 7.821, 18.589], [7.1, 1.264, 15.611], [6.72, 9.051, 12.018], [5.43, 1.839, 12.132], [0.194, 8.189, 22.08], [0.006, 9.972, 15.608], [9.142, 10.417, 18.879]]}, "structure_after_r2SCAN": {"cell_angstrom": [10.5, 10.5, 30.0], "elements": "Si Si O O Si O Si O Si Si O O O O O O Si O O Si O O Si O O O O O Si O O O O Si O O Si Si O O Si O Si Si O O Si Si O O O O O O Si O O O O O O O Si O O Si O Si Si O O Si O O O O O O Hf O Hf O O O Hf O O O O O O O Hf O O Hf O O O Hf O Hf Hf Hf Hf O Hf O Hf Hf O Hf O O O O O Hf O O Hf Hf O O Hf Hf O O O O O O O O O Hf Hf O O O Hf O Hf Hf Ta O O Ta Ta Ta Ga O O O O O O O Ta O O O O O Ta O Ga O O O", "tags": "01010000111000011101111001001111111001100001110001010110001110011110111022211112211121111122122211112122122121122121211221212111121112221121111211111111111111111111111111", "positions_angstrom": [[4.026, 0.804, 6.235], [9.085, 3.864, 10.689], [7.85, 9.579, 5.389], [6.768, 7.41, 9.937], [6.425, 9.243, 6.147], [7.815, 1.216, 8.603], [9.622, 6.257, 6.064], [5.628, 2.714, 8.882], [6.309, 8.259, 13.379], [2.658, 2.478, 10.94], [1.79, 9.436, 13.282], [0.784, 2.546, 5.544], [5.471, 4.987, 5.596], [0.204, 5.222, 5.364], [9.85, 6.064, 7.683], [4.272, 7.374, 8.728], [6.972, 2.18, 9.596], [2.17, 9.329, 9.014], [6.724, 6.075, 7.656], [5.743, 6.605, 8.956], [10.33, 4.402, 9.776], [3.47, 3.558, 10.083], [1.664, 4.877, 12.34], [9.876, 7.841, 5.717], [8.093, 5.905, 5.555], [4.947, 9.107, 13.713], [2.8, 4.302, 5.484], [1.184, 4.244, 7.557], [10.383, 4.894, 14.584], [6.571, 1.526, 10.998], [1.612, 6.507, 9.025], [1.942, 1.504, 9.835], [9.615, 3.559, 14.109], [4.684, 3.982, 9.151], [5.424, 5.251, 9.809], [3.598, 0.368, 7.769], [8.024, 10.09, 8.513], [9.565, 6.259, 12.245], [5.96, 6.719, 13.144], [4.524, 2.376, 6.079], [1.084, 0.961, 5.848], [5.212, 10.276, 5.763], [9.383, 9.387, 5.959], [7.733, 8.31, 10.85], [10.43, 4.992, 16.172], [3.606, 1.653, 11.933], [1.238, 4.073, 5.945], [2.177, 0.593, 8.557], [4.113, 4.438, 7.736], [8.506, 1.321, 14.143], [6.049, 7.687, 5.748], [0.62, 6.013, 11.808], [2.629, 0.649, 5.367], [8.654, 5.065, 11.675], [9.561, 2.208, 13.234], [6.734, 9.429, 7.749], [9.28, 9.691, 7.564], [1.032, 0.646, 7.435], [7.896, 3.504, 9.707], [1.531, 3.381, 11.723], [3.057, 7.836, 10.966], [10.432, 10.447, 5.266], [4.257, 4.004, 6.179], [8.31, 9.513, 9.972], [9.301, 2.575, 11.68], [2.714, 7.793, 9.362], [9.004, 7.601, 11.584], [0.467, 5.274, 8.577], [4.944, 0.009, 14.566], [0.401, 1.305, 13.213], [5.904, 0.044, 15.955], [6.55, 6.152, 6.062], [6.018, 9.746, 24.01], [8.484, 8.327, 22.667], [3.469, 9.87, 24.123], [3.196, 7.094, 14.126], [0.815, 4.93, 18.85], [0.751, 1.114, 22.061], [4.868, 10.02, 17.845], [10.992, 9.897, 24.166], [10.32, 1.323, 23.813], [7.298, 8.371, 14.677], [0.64, 4.793, 21.981], [4.528, 3.274, 20.198], [10.087, 4.66, 23.68], [2.284, 6.448, 20.343], [5.469, 3.718, 12.912], [7.239, 6.572, 20.55], [6.599, 8.587, 18.211], [8.764, 4.87, 19.268], [3.58, 6.527, 24.051], [8.508, 4.475, 22.496], [6.552, 4.655, 19.983], [1.084, 2.986, 23.96], [8.953, 6.352, 24.141], [7.24, 9.931, 22.44], [3.986, 8.9, 16.243], [6.699, 3.107, 15.569], [6.007, 4.815, 22.052], [3.139, 4.676, 19.593], [6.048, 1.271, 22.204], [5.656, 7.837, 19.91], [4.723, 8.209, 23.562], [2.413, 2.982, 22.434], [8.162, 1.221, 19.062], [3.236, 8.236, 22.147], [2.125, 9.933, 22.517], [8.375, 9.833, 16.736], [4.775, 1.023, 23.814], [0.87, 0.846, 19.715], [1.859, 3.066, 20.438], [10.145, 8.002, 23.718], [0.893, 6.412, 24.022], [5.868, 8.356, 21.862], [3.314, 4.774, 22.206], [1.496, 9.797, 18.053], [6.301, 1.713, 24.822], [6.268, 4.903, 16.388], [1.917, 9.78, 20.476], [9.171, 2.932, 24.522], [7.449, 6.301, 22.624], [10.319, 4.04, 20.243], [8.559, 0.842, 23.092], [7.189, 2.702, 20.192], [4.843, 4.91, 23.716], [4.604, 5.315, 13.4], [8.523, 1.872, 17.102], [6.232, 1.08, 18.343], [2.416, 6.892, 17.245], [3.999, 2.987, 23.885], [9.485, 7.698, 16.507], [4.025, 8.25, 18.76], [4.802, 10.176, 19.906], [6.072, 6.739, 23.998], [3.253, 1.118, 22.293], [2.206, 6.437, 22.453], [5.475, 1.512, 20.244], [1.07, 2.003, 18.105], [6.531, 4.266, 24.502], [4.855, 5.947, 19.748], [2.091, 8.102, 19.151], [3.132, 4.039, 17.712], [9.856, 5.938, 17.782], [7.36, 2.78, 23.582], [3.751, 7.083, 15.971], [5.723, 7.019, 16.384], [3.143, 5.395, 12.103], [2.474, 2.423, 17.043], [1.545, 0.409, 14.388], [7.493, 8.019, 16.522], [2.798, 8.125, 12.655], [1.725, 2.21, 15.368], [9.587, 6.161, 13.88], [5.877, 1.069, 13.8], [4.417, 5.279, 15.462], [7.433, -0.028, 20.496], [3.662, 1.124, 17.562], [7.864, 6.075, 16.948], [10.248, 9.324, 17.32], [3.454, 0.524, 14.729], [6.009, 4.287, 18.106], [9.772, 2.136, 20.066], [1.378, 4.809, 13.951], [10.613, 7.72, 18.588], [7.432, 1.414, 15.689], [6.908, 8.958, 12.078], [5.397, 2.005, 12.282], [0.758, 8.108, 22.17], [0.481, 10.091, 15.696], [9.747, 10.376, 18.925]]}, "run_times": ["melt and quench of 2 cells with the learned potential PET-MAD, 64 runs (170 atoms): 2,412 to 5,219 s each on 4 vCPUs (AMD EPYC, Intel Xeon).", "r²SCAN relaxation, 128 runs (170 atoms): 120 to 754 s each on 16 vCPUs (AMD EPYC, Intel Xeon).", "HSE06 single point, 4 runs (170 atoms): 473 to 785 s each on 16 vCPUs (AMD EPYC, Intel Xeon)."]}